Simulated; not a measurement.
{"formula": "KPb2LaBr8", "space_group": "P2/m", "property": "electric field gradients and quadrupole couplings", "method": {"name": "r²SCAN+rVV10", "program": "dft", "known_error": "In our tests on 74 crystals, 83 quadrupole couplings of various elements lay typically 10% from the measured ones, and within 25% four times in five, though small ones can be far off."}, "notes": ["The gradients are for atoms at rest. Vzz is the tensor's principal value of largest size. A coupling is the size of eQVzz/h, for the isotope's tabulated quadrupole moment Q (Stone, IAEA, INDC(NDS)-0833, 2021). A site's number counts its element's sites in the structure's order.", "Spin–orbit coupling is left out, which can move the gradients at and beside Pb. In our tests it moved some heavy elements' by next to nothing, and Bi's in Bi₂Se₃ by over half.", "We haven't compared a gradient at Pb with measurement, so the known error doesn't cover it.", "The remaining notes are on the crystal's structure and ground state.", "Without spin–orbit coupling, the gap in r²SCAN+rVV10 of a halide of Tl or Pb is typically about 10% too narrow.", "With spin–orbit coupling a gap in r²SCAN+rVV10 is usually too narrow, so it needn't be nearer the real one than the gap without."], "values": {"sites": {"K": {"Vzz_1e21_V_per_m2": 0.45, "asymmetry": 0.5, "isotope": "39K", "quadrupole_coupling_size_MHz": 0.662, "highest_NQR_line_MHz": 0.344}, "Pb": {"Vzz_1e21_V_per_m2": -7.39, "asymmetry": 0.48}, "La": {"Vzz_1e21_V_per_m2": 2.88, "asymmetry": 0.3, "isotope": "139La", "quadrupole_coupling_size_MHz": 14.4, "highest_NQR_line_MHz": 3.05}, "Br1": {"Vzz_1e21_V_per_m2": -15.4, "asymmetry": 0.57, "Vzz_axis": "at 88° to its shortest bond (to Pb)", "isotope": "79Br", "quadrupole_coupling_size_MHz": 115, "highest_NQR_line_MHz": 60.4}, "Br2": {"Vzz_1e21_V_per_m2": -13.2, "asymmetry": 0.33, "Vzz_axis": "at 77° to its shortest bond (to La)", "isotope": "79Br", "quadrupole_coupling_size_MHz": 98.3, "highest_NQR_line_MHz": 50.0}, "Br3": {"Vzz_1e21_V_per_m2": 13.3, "asymmetry": 0.44, "Vzz_axis": "at 34° to its shortest bond (to La)", "isotope": "79Br", "quadrupole_coupling_size_MHz": 99.3, "highest_NQR_line_MHz": 51.2}}}, "structure": {"cell": {"a": 6.838, "b": 9.137, "c": 7.143, "beta": 90.54}, "sites": [["K", "1a", 0, 0, 0], ["Pb", "2l", 0.5, 0.2439, 0.5], ["La", "1b", 0, 0.5, 0], ["Br", "2m", 0.2556, 0, 0.63], ["Br", "2n", 0.2381, 0.5, 0.6545], ["Br", "4o", 0.2573, 0.269, 0.1458]], "relaxed_in": "r²SCAN+rVV10", "starting_structure": "a calculated one from the Alexandria database"}, "ground_state": {"method": "r²SCAN+rVV10", "program": "dft", "energy_above_hull_meV_per_atom": 80, "magnetic_order": "none"}, "notes_on_the_results": {"notes": ["By Löwdin's projections, Br1's p orbital along the axis of Vzz holds 1.93 electrons, and the two across it 1.76 each on average; Br2's p orbital along the axis of Vzz holds 1.90 electrons, and the two across it 1.76 each on average; Br3's p orbital along the axis of Vzz holds 1.71 electrons, and the two across it 1.88 each on average. These counts move charge from anions to cations, so they compare only between sites with like neighbours, and to about 0.03 electron. In our tests an imbalance of under 0.2 electron followed the gradient poorly."]}, "run_times": {"this_property": ["r²SCAN+rVV10 single point with electric field gradients (12 atoms, 96 k-points): 13 s on 16 vCPUs (Intel Xeon).", "r²SCAN+rVV10 single point (12 atoms, 96 k-points): 10 s on 16 vCPUs (AMD EPYC).", "Together these used 6.1 vCPU-minutes."]}}